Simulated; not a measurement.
{"formula": "Y2Ni2Au", "space_group": "Cmmm", "property": "surface energy and work function", "of": {"face": "(0 0 1)", "terminations": ["2 Y, with Ni2Au at 1.83 Å beneath it as cut", "Ni2Au, with 2 Y at 1.84 Å beneath it as cut"]}, "method": {"name": "r²SCAN on a slab", "program": "dft", "known_error": "In our r²SCAN tests, work functions were 0.2 eV too low on average and up to 0.7 (37 faces of 16 crystals), and five elements' mean surface energies within 21% of measurement; compounds' are untested."}, "notes": ["The slab has no spin, so any moment that Ni would take up at the face is left out.", "The surface stress is rough: in our test on one face of a metal, it went from 0.8 to 1.9 N/m with the mesh and the thickness.", "The cut breaks 23.2 Y–Ni (2.81 to 2.97 Å), 15.4 Y–Au (3.18 Å) and 7.7 Y–Y (3.67 Å) bonds per nm², for the two new faces together.", "The slab's two sides differ, so its energy and stress are their means, and any pair of numbers is in the order of the terminations.", "The slab is bare and stoichiometric. A learned potential (PET-OMat) chose its cut and starting positions, from which r²SCAN relaxed it, with its middle held. A reconstruction may have been missed, and no other thickness was tried.", "The values leave out spin–orbit coupling."], "structure": {"cell": {"a": 3.803, "b": 13.628, "c": 3.67}, "sites": [["Y", "4i", 0, 0.13, 0], ["Ni", "4j", 0, 0.3009, 0.5], ["Au", "2c", 0.5, 0, 0.5]], "relaxed_in": "r²SCAN", "starting_structure": "a calculated one from the Alexandria database", "slab": {"atoms": 20, "thickness_A": 14.7, "surface_cell": {"a": 3.8, "b": 7.07, "gamma": 74.4}}}, "values": {"mean_surface_energy_J_per_m2": 1.52, "work_function_eV": [3.18, 4.58], "mean_tensile_surface_stress_averaged_over_directions_N_per_m": 0.9, "outer_atoms_move_out_from_slab_middle_A": [{"Y": -0.15}, {"Ni": 0.01, "Au": -0.21}]}, "ground_state": {"method": "r²SCAN", "program": "dft", "energy_above_hull_meV_per_atom": 17, "magnetic_order": "none"}, "notes_on_the_results": {"notes": ["Another cut of this face gives 1.52 J/m²."]}, "run_times": {"this_property": ["The learned potential PET-OMat, first guess at the structure, which DFT may not use (5 atoms): 8 s on 4 vCPUs (AMD EPYC).", "The learned potential PET-OMat, screening and relaxations of candidate slabs, 3 runs (at most 112 atoms): from 44 s (1 face) to 2.0 min (12 faces) on 16 vCPUs (AMD EPYC), summing to 3.5 min.", "r²SCAN relaxation in a fixed cell, 5 runs (cell with vacuum): from 23 s (20 atoms, 49 k-points, 4 steps) to 81 s (20 atoms, 60 k-points, 5 steps) on 16 vCPUs (Intel Xeon), summing to 4.3 min.", "r²SCAN single point, 4 runs: from 63 s (5 atoms, 2,160 k-points) to 2.2 min (10 atoms, 225 k-points, cell with vacuum) on 4 vCPUs (Intel Xeon), summing to 5.9 min.", "r²SCAN single point, 6 runs: from 26 s (10 atoms, 1,080 k-points) to 3.1 min (40 atoms, 60 k-points, cell with vacuum) on 16 vCPUs (Intel Xeon), summing to 7.6 min.", "Together these used 4.5 vCPU-hours.", "These runs were for 5 cuts of its faces together."]}}